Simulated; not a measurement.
{"formula": "PrZn3P3", "space_group": "P6_3/mmc", "property": "vacancy", "of": {"defect": "Pr vacancy", "charge": 0}, "method": {"name": "r²SCAN supercell, relaxed in a fixed cell", "program": "our DFT code", "known_error": "In 25 pure metals the vacancy's energy was 0.3 eV from the measured one on average and up to 1.1 eV off, and five vacancies other than O's in compounds with a gap were 0.2 to 1.1 eV too low; no alloy or metallic compound was checked, and of magnetic compounds only two oxides, whose O vacancies were 0.3 and 0.9 eV too high."}, "notes": ["Only the neutral defect was calculated, though in a crystal with a gap a charged one may cost less.", "The remaining notes are on the crystal's structure and ground state.", "Pr is calculated as trivalent, with its 4f electrons held in the core, so their moment and levels are left out. Its PAW file is pslibrary's, regenerated with an added f projector that was set by agreement with VASP."], "caution": "The crystal's structure or ground state is in some doubt; see the notes after the results.", "values": {"formation_energy_with_its_atom_put_in_its_element_eV": null, "element_as": null, "change_of_net_moment_without_4f_moments_muB": null}, "structure": {"cell": {"a": 4.032, "c": 20.11}, "sites": [["Pr", "2a", 0, 0, 0], ["Zn", "2c", "1/3", "2/3", 0.25], ["Zn", "4f", "1/3", "2/3", 0.6308], ["P", "2d", "1/3", "2/3", 0.75], ["P", "4f", "1/3", "2/3", 0.0895]], "relaxed_in": "r²SCAN", "starting_structure": "a measured one from the Crystallography Open Database"}, "ground_state": {"method": "r²SCAN", "program": "our DFT code", "energy_above_hull_meV_per_atom": 0, "magnetic_order_without_4f_moments": "none"}, "notes_on_the_results": {"notes": ["Its energy isn't settled. The electrons or holes that it frees crowd the bands of so small a supercell, which can make its energy far too high. In a supercell of 98 atoms that repeats every 10.7 Å, the calculation gave 3.95 eV for the vacancy, against double hcp Pr (space group P6_3/mmc). That is after 1.04 eV was taken off, by an estimate, for electrons or holes that crowd the bands. A lone vacancy's energy in this crystal may be very different, so nothing here counts as a value. A learned potential (PET-OMat) gave DFT its first guess. Three further starting structures for DFT had a new bond between two of the vacancy's anions, or one anion moved into the empty site. Those gave no clearly lower form.", "The remaining notes are on the crystal's structure and ground state.", "In r²SCAN, a gap as narrow as this crystal's is often half the real one, or less."]}, "run_times": {"this_property": ["The learned potential PET-OMat, relaxations of a supercell with a vacancy (97 atoms, 1 defect position): 54 s on 16 vCPUs (AMD EPYC).", "Our DFT code, r²SCAN relaxation in a fixed cell, 6 runs (12 k-points): from 39 s (98 atoms, 5 steps) to 4.1 min (97 atoms, 8 steps) on 16 vCPUs, summing to 12 min.", "Our DFT code, r²SCAN single point, 14 runs: from 21 s (14 atoms, 168 k-points) to 4.7 min (97 atoms, 12 k-points, spin-polarised) on 16 vCPUs, summing to 32 min.", "Our DFT code, r²SCAN single point (14 atoms, 84 k-points): 38 s on 4 vCPUs (Intel Xeon).", "Together these used 12 vCPU-hours.", "Its runs, timed or not, include those on the perfect crystal, but not any shared ones behind its element's energy."]}}